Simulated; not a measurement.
{"formula": "Sc2Ni2Be", "space_group": "C2/c", "property": "orbital make-up of the electronic states", "method": {"name": "r²SCAN, with Löwdin's projections of the states", "program": "our DFT code", "known_error": "In our tests on 61 crystals, our DFT code and VASP agreed within 0.05 eV on a centre and 1 point on a share nine times in ten, but another choice of orbitals often changes a share by 10 to 60% of itself, and typically moves a centre by 0.1 eV, or by 0.3 for an early metal's d and 0.7 for a metal's p."}, "notes": ["Our DFT code projects the states on free atoms' orbitals, made orthogonal by Löwdin's method, and our own script averages over energy, so counts and shares are approximate.", "A shell's centre is the mean energy of the middle 80% of its filled states, over all its element's atoms, and its marks are the means around their 10% and 90% points. Its count includes its share of the bonds, so a formally empty shell has one too.", "Energies are from the Fermi level, and states are counted down to −12 eV, or −17 for Sc 3d. A shell may have gaps between its marks, so its centre is a mean and needn't be a level. Weight in a distant band can pull a mark far out, and the centre too.", "Densities of states are of both spins, and are converged to about 5%, except beside narrow peaks and in dips. Those at the Fermi level are averaged over about 0.1 eV, so beside a steep edge they take in its tail.", "The rest of the states lies in shells that aren't named, such as most elements' outer s, or in no orbital, as between the atoms. Most metals' empty p shells aren't projected on, so their neighbours' counts and shares take in part of that weight.", "The d shell of Sc is wide enough to take in part of the neighbours' states, so its weight in the filled states and at the Fermi level can be too high."], "caution": "The crystal's structure or ground state is in some doubt; see the notes after the results.", "structure": {"cell": {"a": 8.731, "b": 5.013, "c": 6.892, "beta": 103.98}, "sites": [["Sc", "8f", 0.1499, 0.1402, 0.1495], ["Ni", "8f", 0.1278, 0.3681, 0.5016], ["Be", "4e", 0, 0.6397, 0.25]], "relaxed_in": "r²SCAN", "starting_structure": "a calculated one from the Alexandria database"}, "values": {"filled_shells": {"Sc 3d": {"electrons_per_atom": 1.8, "centre_eV": -2.09, "lower_mark_eV": -4.1, "upper_mark_eV": -0.2}, "Ni 3d": {"electrons_per_atom": 8.8, "centre_eV": -2.31, "lower_mark_eV": -3.3, "upper_mark_eV": -1.3}}, "states_at_the_fermi_level_per_eV_per_atom": 0.72, "mean_states_per_eV_per_atom_in_ranges_from_the_fermi_level": {"−1.5 to 0 eV": 0.69, "−0.3 to 0 eV": 0.66, "0 to 0.3 eV": 0.69, "0 to 1.5 eV": 0.91}, "shares_at_the_fermi_level_percent": {"Sc 3d": 52, "Ni 3d": 19, "the rest": 30}, "states_at_the_fermi_level_per_eV_per_atom_of_its_element": {"Sc 3d": 0.93, "Ni 3d": 0.34}}, "ground_state": {"method": "r²SCAN", "program": "our DFT code", "energy_above_hull_meV_per_atom": 13, "magnetic_order": "none"}, "notes_on_the_results": {"notes": ["Within 1.5 eV of the Fermi level the density of states, per eV and atom and averaged over about 0.1 eV, is highest (1.51) at −1.40 eV. Within 1.5 eV of the Fermi level it is lowest (0.47) at −0.95 eV.", "The remaining notes are on the crystal's structure and ground state.", "Another structure of this formula, one built by analogy with a form of Sc₂Ni₂Zn, in space group Immm, lies 11 meV per atom below the crystal."]}, "run_times": {"this_property": ["Our DFT code, r²SCAN single point with density of states (10 atoms, 486 k-points, 2,560-point k-mesh for the density of states): 38 s on 16 vCPUs (AMD EPYC)."]}}